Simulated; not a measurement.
{"formula": "SrAu", "space_group": "Pnma", "property": "plasma frequency and Fermi velocity", "method": {"name": "r²SCAN", "program": "The DFT code and BoltzTraP2 26.3.1", "known_error": "In our tests on 28 metals, its plasma frequencies missed the measured ones by 13% in the median and were mostly too high, most of all in the magnets Fe and FeSn, at 1.7 and 2.6 times the measured."}, "notes": ["BoltzTraP2 interpolated the bands from 400 irreducible k-points. The sums over the Fermi surface are at 300 K, without spin–orbit coupling. The plasma frequency is Drude's, unscreened. All electrons are taken to have one mean free path λ, which isn't calculated. Correlations that make electrons heavier are left out."], "structure": {"cell": {"a": 8.036, "b": 4.73, "c": 6.179}, "sites": [["Sr", "4c", 0.1817, 0.25, 0.1343], ["Au", "4c", 0.0388, 0.25, 0.6342]], "relaxed_in": "r²SCAN", "starting_structure": "a calculated one from the Alexandria database"}, "values": {"plasma_frequency_eV": 3.53, "rms_fermi_velocity_1e5_m_per_s": 5.34, "resistivity_times_mean_free_path_1e-16_ohm_m2": 22.4, "lowest_plasma_frequency_eV": 3.07, "highest_plasma_frequency_eV": 3.88, "resistivity_times_mean_free_path_along_best_axis_1e-16_ohm_m2": 18.5, "resistivity_times_mean_free_path_along_worst_axis_1e-16_ohm_m2": 29.8}, "ground_state": {"method": "r²SCAN", "program": "dft", "energy_above_hull_meV_per_atom": 0, "magnetic_order": "none"}, "notes_on_the_results": {"notes": ["The plasma frequency is 3.88 eV along b, 3.58 along a and 3.07 along c, with a root mean square of 3.53. On their own k-mesh, these sums have 0.49 states per eV and atom at the Fermi level.", "The resistivity times λ is 18.5 × 10⁻¹⁶ Ω m² along b, 21.5 along a and 29.8 along c, with a harmonic mean of 22.4."]}, "run_times": {"this_property": ["r²SCAN single point with band energies (8 atoms, 200 k-points, bands at 69 k-points): 35 s on 4 vCPUs (Intel Xeon).", "r²SCAN single point with band energies, 4 runs (8 atoms, 200 k-points): from 13 s (bands at 320 k-points) to 16 s (bands at 400 k-points) on 16 vCPUs, summing to 58 s.", "BoltzTraP2, band interpolation and Boltzmann transport, 3 runs (8 atoms, 4 bands): from 4 s (69 irreducible k-points) to 4 s (400 irreducible k-points) on 4 vCPUs (AMD EPYC), summing to 12 s.", "Together these used 19 vCPU-minutes."]}}